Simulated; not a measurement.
{"formula": "Sb2S3", "space_group": "C2/m", "property": "point defect", "of": {"defect": "P on S's site", "site": ["S", "4i", 0.2925, 0, 0.3682]}, "method": {"name": "r²SCAN+rVV10 supercell at one k-point, searched from several starting structures in PBEsol, corrected for its size, and set against HSE06's band edges", "program": "VASP 6.6.1, with our DFT code for the band edges and the permittivity, and pydefect 0.10.1 for the correction", "known_error": "Twenty-four acceptors' levels were 0.26 eV from measured ones on average, and mostly too deep; formation energies were 0.5 eV off for Schottky and Frenkel pairs, nearly all in halides, and a like calculation of neutral oxygen vacancies was 0.8 eV off."}, "notes": ["Only the nearest neighbours are listed, so longer bonds may be left out.", "The remaining notes are on the crystal's structure and ground state.", "The gap in r²SCAN+rVV10 is typically 20 to 30% too narrow, by our tests."], "caution": "Some of these results are doubtful; see the notes after them.", "values": {"host_band_gap_eV": 1.61, "stable_charges": [1, -1], "further_charges_may_be_stable": true, "transition_levels": [{"charges": "+1/-1", "above_valence_band_eV": 0.42, "below_conduction_band_eV": 1.19}], "formation_energy_with_fermi_level_at_valence_band_top_eV": {"+1": 1.05, "-1": 1.88}, "formation_energy_with_fermi_level_in_mid_gap_eV": 1.08, "growth_for_these_energies": {"favours_the_defect": "most", "chemical_potentials_from_elements_at_0_K_eV": {"P": -0.27, "S": -0.39}, "in_equilibrium_with": ["solid SbS (structure by analogy)", "solid SbPS₄ from the Materials Project"]}}, "structure": {"cell": {"a": 13.762, "b": 3.805, "c": 11.176, "beta": 80.95}, "sites": [["Sb", "4i", 0.1284, 0, 0.4894], ["Sb", "4i", 0.2847, 0, 0.8319], ["S", "4i", 0.1342, 0, 1.0729], ["S", "4i", 0.2925, 0, 0.3682], ["S", "4i", 0.4263, 0, 0.6556]], "relaxed_in": "r²SCAN+rVV10", "starting_structure": "a guess, made by putting other elements into a known structure and scaling its cell"}, "ground_state": {"method": "r²SCAN+rVV10", "program": "our DFT code", "energy_above_hull_meV_per_atom": 50, "magnetic_order": "none"}, "notes_on_the_results": {"notes": ["Charges from +1 to −1 were calculated, in a supercell of 50 atoms whose images lie 11.2 Å apart. There, at one mean-value k-point, away from Γ, VASP relaxed eleven defect structures with PBEsol, and then, with r²SCAN+rVV10, the best at each charge that the defect held. A relaxation stops, often at its first step in the second functional, once it is predicted to gain under 4 meV more in the first or 8 meV in the second, and that gain is counted. One that runs out of steps may have up to 50 meV left. The size correction (after Kumagai and Oba) uses a static permittivity of 9 to 70 by axis. Of three sites it is on the one that is lowest at a charge of −1, by 0.07 and 0.11 eV in PBEsol. Its other charges were started only there, and on another site its levels may differ.", "Aligned by the mean electrostatic potential, HSE06's valence-band top lies 0.23 eV below r²SCAN+rVV10's, and its conduction-band bottom 0.16 eV above r²SCAN+rVV10's, whose gap is 1.21 eV with the supercell's settings. These values leave out spin–orbit coupling, which narrows the ground state's gap by 0.04 eV. Unless it is said below, a deep level stays put while those edges move, so its depth changes by that edge's shift.", "The level (+1/−1) is where those two charges cross, but the charge 0 may be stable between them, since the search for a trapped hole found only one that has at most a quarter of its orbital on any one atom, and whose depth this method can't give. The charge of +1 may not be stable at all, since the state at a charge of 0 may lie lower.", "At a charge of −1, it has 3 Sb at 2.52 to 2.65 Å, where S had 3 Sb at 2.44 to 2.81 Å. At a charge of +1, it has 1 S at 2.18 Å and 3 Sb at 2.56 to 2.93 Å, where S had 3 Sb at 2.44 to 2.81 Å, and lies 0.7 Å off the site, and 2 Sb atoms have moved 0.6 to 0.7 Å off their sites.", "These further numbers aren't settled. A state at a charge of 0 isn't counted, since a carrier might trap itself more deeply. If it is counted, then by r²SCAN+rVV10's own states, at +1, 0 and −1, (0/−1) lies 0.78 eV inside the valence band. A carrier in a wide orbital is counted from its band edge there, and moves with it from r²SCAN to HSE06. The energy of an electron in a wide orbital depends on the cell. At its one k-point, the perfect crystal's lowest empty level lies 0.31 eV above the conduction-band bottom. At a charge of 0 the search for a trapped hole found one that is bound by 0.16 eV, but only 20% of it lies on its leading atom. The distortion that traps the hole costs 0.45 eV, so that its light would peak at 0.99 eV.", "The remaining notes are on the crystal's structure and ground state.", "The crystal's relaxation moved far from the starting structure.", "Started from a learned potential's guess instead, DFT relaxes the crystal into another form, with space group C2/m and 26.08 Å³ per atom, which is 12 meV per atom lower.", "The crystal lies 50 meV per atom above another structure of this formula, one from the Materials Project in space group Pnma."]}, "run_times": {"this_property": ["Our DFT code, r²SCAN single point, 2 runs (10 atoms): 7 s (36 k-points) and 14 s (144 k-points) on 4 vCPUs (AMD EPYC).", "Our DFT code, r²SCAN single point with band energies (10 atoms, 36 k-points, bands at 98 k-points): 6 s on 16 vCPUs (AMD EPYC).", "Our DFT code, r²SCAN single point with band energies, 2 runs (10 atoms, 36 k-points): 9 s (bands at 15 k-points) and 12 s (bands at 31 k-points) on 4 vCPUs (AMD EPYC).", "Our DFT code, HSE06 single point with band energies (10 atoms, 60 k-points, bands at 3 k-points): 2.5 min on 16 vCPUs (AMD EPYC).", "Our DFT code, r²SCAN single point with band energies (10 atoms, 96 k-points, bands at 4 k-points): 12 s on 4 vCPUs (Intel Xeon).", "Our DFT code, r²SCAN DFPT Γ-point phonons, permittivity and Born charges with their ground state (10 atoms, 96 k-points, further k-points of its own for the field's response): 47 s on 16 vCPUs (AMD EPYC).", "Our DFT code, r²SCAN DFPT Γ-point phonons with their ground state (10 atoms, 405 k-points): 82 s on 16 vCPUs (AMD EPYC).", "pydefect, finite-size charge corrections, 14 runs: 2 to 4 s each on 4 vCPUs (AMD EPYC), summing to 40 s.", "Its runs, timed or not, include those on the perfect crystal, and any on an element, but not those behind its hull of competing phases."]}}